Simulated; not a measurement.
{"formula": "BaSe", "space_group": "Fm-3m", "property": "the elastic constants, and the bulk, shear and Young's moduli", "method": {"name": "small strains, starting from the crystal as relaxed in PBEsol", "program": "our DFT code", "run_in": "PBEsol", "as_run": ["Our DFT code strained the relaxed crystal, in PBEsol."], "in_general": "The cell is strained slightly along each independent direction, its atoms are relaxed, and the elastic constants are read from the stresses, in the ground state's own method and magnetic order. The moduli are Hill's means for a dense polycrystal at 0 K. They say how a perfect crystal gives at first, and nothing of when it yields or breaks. Our DFT code, VASP or ABINIT gives the forces and stresses, and our own scripts fit the constants to them. Outside our DFT code they also relax the atoms, and they correct VASP's stress for its cutoff."}, "notes": ["Our DFT code strained the relaxed crystal, in PBEsol."], "values": {"bulk_modulus_in_GPa": 40, "shear_modulus_in_GPa": 23, "Young's_modulus_in_GPa": 58}, "structure": {"cell": {"a": 6.548}, "sites": [["Ba", "4a", 0, 0, 0], ["Se", "4b", 0.5, 0.5, 0.5]], "relaxed_in": "PBEsol", "starting_structure": "a measured one from the Crystallography Open Database"}, "notes_on_the_results": {"notes": ["Elastic constants in GPa (atoms relaxed under strains of about 1%): C₁₁ = 93.6, C₁₂ = 13.8, C₄₄ = 15.4.", "A polycrystal, by Hill's mean: bulk modulus 40.4 GPa, shear modulus 22.8 GPa, Young's modulus 57.6 GPa, Poisson's ratio 0.26."]}, "run_times": {"this_calculation": ["Our DFT code, PBEsol relaxation in a fixed cell for the elastic constants, 2 runs (2 atoms, 7×7×7 k-mesh, 1 step): 2 s each on 4 vCPUs (Intel Xeon)."]}}